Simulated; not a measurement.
{"step": "IrH(CO)3* → Ir(CO)3* + H*", "face": "Ir(111)", "about": "Part of a network of reactions for the thermal atomic layer deposition of Ir on itself. The slab was cut from the crystal at rev-vdW-DF2's lattice (a = 3.859 Å), and is 11.1 Å thick, with its lowest 67% of atoms held. In rev-vdW-DF2's tests of this slab with Cl, CO and an adatom, a finer k-mesh than the energies' moved an energy of adsorption by up to 0.02 eV (1.0%), a wider cell (where the site was the same) by 0.05 eV (2.3%), and more held layers by 0.06 eV (2.9%), where the percentages are of those energies' mean size.", "method": "Plane-wave PAW DFT in our DFT code. rev-vdW-DF2 made the structures and vibrations, from starts that learned potentials proposed, and r²SCAN+rVV10, optB88-vdW and RPBE are single points on those structures. optB88-vdW is close kin to rev-vdW-DF2, so their agreement shows little, and RPBE has no dispersion, so it binds large fragments too weakly. A star marks what is adsorbed. Each fragment is alone in its cell on a clean face, where a film that grows is crowded and rough. Energies are electronic, with no zero-point energy unless they say so. The slab is Ir96, with its lowest 64 atoms held, in a cell of 1.03 nm² by 30 Å, with a dipole correction. Its k-mesh is 2×2 shifted for structures and 3×3 shifted for energies, which are extrapolated from a Gaussian smearing of 0.2 eV. Each energy had a search for lower electronic states. rev-vdW-DF2's also tested for a magnet, and the other methods have spin only where it found one. Wavenumbers are with the slab held still, so by the reduced mass the stretch of a bond to one of its atoms is too low, by up to about half where that atom is much the lighter. Reactants and products are each at their lowest found, and apart, from runs that aren't among those timed here. Atoms count as bonded within 1.22 times the sum of their covalent radii plus 0.1 Å, and hollows of different stacking aren't told apart.", "search": "The learned potential PET-MAD began 18 scans and 40 guesses with the bonds half made, and refined the lowest, which it also tried at 24 other places. Another learned potential climbed from 32 copies of the lowest tops. DFT tried 4 of the lowest paths, and a lower one may exist. Moves between sites and conformers are taken to be faster than the step. One calculator jumped between all these structures, which is the likely cause of any warning on its trajectory's energy.", "known_errors": ["Against 15 barriers of small molecules on Ru, Rh, Ir and NiAl, derived from measurements (three are those of functionals that match molecular beams, one of them RPBE), the mean absolute error was 0.41 eV (46% of the mean size) in rev-vdW-DF2, 0.50 (55%) in r²SCAN+rVV10, 0.35 (39%) in optB88-vdW and 0.16 (18%) in RPBE. On average rev-vdW-DF2 put the 7 from the gas 0.56 eV (77%) too low, the 5 splittings on the surface 0.29 eV (31%) too low and the 3 recombinations 0.28 eV (22%) too high. In rev-vdW-DF2, 29 differences between them of over 0.2 eV (0.87 on average) were 58% off, and 86% had the right sign. So rev-vdW-DF2 missed our pass mark (0.2 eV and 25%, with differences under 50% off and 85% right in sign). RPBE met it. Trends between faces are barely tested. No measured case had a halogen, a precursor or a large ligand, or was on Mo or a silicide.", "In all 26 whole reactions that were checked against tabulated enthalpies (of metal halides, carbonyls and RuO₄), all four methods put the way from the gaseous precursor to the film too far uphill, by a mean 1.6 to 1.9 eV a molecule (47% to 57% of the mean size). Their spread doesn't show this error, and how it's shared among the steps is unknown.", "A random 162 steps were searched again on PET-MAD alone, about three times as hard and from another seed. In rev-vdW-DF2 its top was over 0.1 eV lower (about 14% of a typical barrier) in 24, and that much higher in 11. Only 10 of the lower ones were converged saddles that lead to the products, and those were at most 0.5 eV lower.", "As a test of the program alone, VASP made r²SCAN+rVV10 single points on the same structures for 1099 steps of smaller fragments without spin. Its barriers differed from our DFT code's by a mean 0.004 eV (0.6% of their mean size), and by at most 0.03."], "outcome": "The top is a saddle that was converged on DFT's forces, with a negative curvature along its mode. DFT relaxations from its two sides gave the structures before and after it. Those could stop at 0.05 eV/Å, so either may be a shelf and no true minimum.", "top_above_the_reactants_eV": {"rev-vdW-DF2": 0.12, "r²SCAN+rVV10": 0.14, "optB88-vdW": 0.12, "RPBE": 0.12, "range": "0.02 eV, 16% of their mean size (0.02 eV without RPBE)"}, "reaction_energy_eV": {"rev-vdW-DF2": -0.15, "r²SCAN+rVV10": -0.14, "optB88-vdW": -0.17, "RPBE": -0.15, "range": "0.03 eV, 20% of their mean size (0.03 eV without RPBE)", "signs": "agree"}, "rates": {"about": "By transition-state theory, at kT/h over the highest in free energy of the top and the two sides, with no tunnelling, diffusion or count of equivalent paths. Where two fragments meet, a constant is per site, and is to be multiplied by both coverages. The adsorbate's atoms vibrate harmonically on a rigid slab, with imaginary modes and those under 50 cm⁻¹ raised to that, which understates the entropy of what is loosely bound.", "°C": [200, 300, 400], "forward": {"rev-vdW-DF2_zero_point_change_to_the_top_eV": -0.05, "rev-vdW-DF2_prefactor_over_the_top_at_300_°C_per_s": "1.3e+13", "log10_rate_constant_per_s": {"rev-vdW-DF2": [12.3, 12.5, 12.7], "r²SCAN+rVV10": [12.1, 12.3, 12.5], "optB88-vdW": [12.3, 12.5, 12.6], "RPBE": [12.3, 12.5, 12.7], "range": [0.2, 0.2, 0.2], "range_without_RPBE": [0.2, 0.2, 0.2]}}, "backward": {"rev-vdW-DF2_zero_point_change_to_the_top_eV": -0.04, "rev-vdW-DF2_prefactor_over_the_top_at_300_°C_per_s": "7.2e+12", "log10_rate_constant_per_s": {"rev-vdW-DF2": [10.3, 10.8, 11.2], "r²SCAN+rVV10": [10.2, 10.7, 11.0], "optB88-vdW": [10.1, 10.6, 11.0], "RPBE": [10.4, 10.8, 11.2], "range": [0.3, 0.2, 0.2], "range_without_RPBE": [0.2, 0.2, 0.2]}}}, "in_rev-vdW-DF2": {"apart": {"IrH(CO)3*": "Ir to 3 Ir; C to 1 Ir; H to 1 Ir", "Ir(CO)3*": "Ir to 3 Ir; C to 1 Ir", "H*": "H to 1 Ir"}, "along_the_path": {"before": {"eV_against_the_top_on_the_structures_mesh": -0.11, "parting_Ir1–H8_Å": 1.88, "bonded": "Ir to 3 Ir; C to 1 Ir; H to 1 Ir"}, "top": {"eV_against_the_top_on_the_structures_mesh": 0.0, "parting_Ir1–H8_Å": 2.63, "bonded": "Ir to 3 Ir; C to 1 Ir; H to 1 Ir"}, "after": {"eV_against_the_top_on_the_structures_mesh": -0.06, "parting_Ir1–H8_Å": 3.08, "bonded": "Ir to 3 Ir; C to 1 Ir; H to 2 Ir"}}, "at_the_top": {"bonds_to_the_slab_Å": {"Ir1–Ir(s)": [2.61, 2.68, 2.86], "C6–Ir(s)": [1.99], "H8–Ir(s)": [1.62]}, "own_bonds_Å": {"Ir1–C2": 1.89, "C2–O3": 1.15, "Ir1–C4": 1.88, "C4–O5": 1.15, "Ir1–C6": 2.09, "C6–O7": 1.18}, "bader_charge_e": 0.01, "bader_charges_e": {"Ir1": 0.48, "C2": 0.97, "O3": -1.08, "C4": 0.99, "O5": -1.08, "C6": 0.86, "O7": -1.08, "H8": -0.04}, "work_function_eV": {"clean": 5.75, "with_it": 5.8}, "d_band_centre_of_the_bonded_atoms_when_clean_eV": -2.13, "largest_move_of_a_slab_atom_Å": 0.2, "wavenumbers_cm-1": "209i 33 43 57 66 71 79 86 142 221 236 379 396 415 427 468 478 489 516 534 1816 1976 1996 2045", "structure_Å": "Ir1 0.00 0.00 2.26; C2 0.82 0.91 3.71; O3 1.36 1.43 4.58; C4 -0.68 -1.39 3.32; O5 -1.09 -2.27 3.94; C6 -1.74 1.16 2.18; O7 -2.40 1.58 3.06; H8 1.79 1.75 1.47; Ir(s) -0.23 -1.31 0.01; Ir(s) -1.64 1.11 0.19; Ir(s) 1.16 1.11 0.12"}}, "run_times": ["a search for a fragment's poses with the learned potential PET-MAD (104 atoms): 1,653 s on 16 vCPUs (AMD EPYC).", "a search for a step's saddles with the learned potential PET-MAD (104 atoms): 1,013 s on 16 vCPUs (AMD EPYC).", "rev-vdW-DF2 search for a saddle and its ends in our DFT code, with the learned potential PET-MAD choosing the steps, 2 runs (104 atoms): 897 to 1,819 s each on 16 vCPUs (AMD EPYC).", "rev-vdW-DF2 relaxation of a slab in our DFT code (96 atoms): 58 s on 16 vCPUs (AMD EPYC).", "rev-vdW-DF2 single point on a slab in our DFT code, with a search for lower electronic states, 3 runs (96 to 104 atoms): 37 to 648 s each on 16 vCPUs (AMD EPYC).", "r²SCAN+rVV10 single point on a slab in our DFT code, with a search for lower electronic states, 2 runs (96 to 104 atoms): 276 to 402 s each on 16 vCPUs (AMD EPYC).", "optB88-vdW single point on a slab in our DFT code, with a search for lower electronic states, 2 runs (96 to 104 atoms): 70 to 119 s each on 16 vCPUs (AMD EPYC).", "RPBE single point on a slab in our DFT code, with a search for lower electronic states, 2 runs (96 to 104 atoms): 52 to 90 s each on 16 vCPUs (AMD EPYC).", "searches for saddles and their ends with a learned potential, and not DFT (104 atoms): 21 s on one shared H100.", "rev-vdW-DF2 force constants of an adsorbate by finite differences in our DFT code, 2 runs (104 atoms): 830 to 881 s each on 16 vCPUs (AMD EPYC)."]}